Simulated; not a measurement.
{"formula": "La2Au6Ge3", "space_group": "P-62m", "property": "Bader charges", "method": {"name": "r²SCAN, with Bader's analysis of the density", "program": "our DFT code", "known_error": "In our tests on over 100 crystals, our DFT code's and VASP's mean charges of an element differed by 0.01 e in the median, and by about 0.3 e at most, in perchlorates, where our DFT code's match a calculation with all the electrons."}, "notes": ["Sites are numbered by element in the order of the structure's list, and are given only where an element's atoms differ by 0.05 e or more.", "A Bader charge is not an oxidation state: in a salt it's usually smaller, and in an alloy it also counts how the atoms share the space.", "Our own script averages the atoms' charges, and gives any maximum of the density on a bond between two like atoms of a non-metal or metalloid to those atoms.", "Electrons between the atoms, as in an electride, count as an atom's unless the density has a maximum there.", "The values leave out spin–orbit coupling."], "values": {"mean_charges_e": {"La": 1.7, "Au": -0.64, "Ge": 0.15}, "charges_of_unlike_sites_e": {"Au1": -0.58, "Au2": -0.71}, "mean_basin_volumes_Å3": {"La": 22.0, "Au": 23.6, "Ge": 16.8}}, "structure": {"cell": {"a": 7.796, "c": 4.483}, "sites": [["La", "2c", "1/3", "2/3", 0], ["Au", "3f", 0.2078, 0, 0], ["Au", "3g", 0.6767, 0, 0.5], ["Ge", "3g", 0.3527, 0, 0.5]], "relaxed_in": "r²SCAN", "starting_structure": "a calculated one from the Alexandria database"}, "ground_state": {"method": "r²SCAN", "program": "our DFT code", "energy_above_hull_meV_per_atom": 18, "magnetic_order": "none"}, "repeats": [{"of": "Bader's analysis", "report": ["The program critic2 divided VASP's r²SCAN density of our DFT code's structure among the atoms by Bader's method.", "Bader charges, in e, as each element's mean: La +1.69, Au −0.65 and Ge +0.16.", "Where an element's atoms differ, their charges by site are: Au1 −0.58 and Au2 −0.71."]}], "run_times": {"this_property": ["Our DFT code, r²SCAN single point with Bader charges (11 atoms, 539 k-points): 52 s on 4 vCPUs (AMD EPYC)."]}}